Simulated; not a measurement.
{"formula": "TaMnSi", "space_group": "P-62m", "property": "electric field gradients and quadrupole couplings", "method": {"name": "r²SCAN", "program": "dft", "known_error": "In our tests on 74 crystals, none a known magnet or with a U, 83 quadrupole couplings lay typically 10% from the measured ones, but small ones can be far off, and in four salts with nearly degenerate d orbitals Fe's Mössbauer splittings were mostly 1.6 to 3 times too large."}, "notes": ["The gradients are for atoms at rest. Vzz is the tensor's principal value of largest size. A coupling is the size of eQVzz/h, for the isotope's tabulated quadrupole moment Q (Stone, IAEA, INDC(NDS)-0833, 2021). A site's number counts its element's sites in the structure's order.", "Spin–orbit coupling is left out, which can move the gradients at and beside Ta. In our tests it moved some heavy elements' by next to nothing, and Bi's in Bi₂Se₃ by over half.", "The remaining notes are on the crystal's structure and ground state.", "A real form can lie above another if it is made at high pressure or temperature. DFT can also misrank two forms, as r²SCAN puts rutile above anatase, and hcp Co above bcc.", "A non-collinear magnetic order, of which none was calculated, may be lower.", "r²SCAN can give a metal moments that are too large, or that the real one lacks, and can choose the wrong order."], "caution": "Some of these results are doubtful; see the notes after them.", "values": {"sites": {"Ta": {"Vzz_1e21_V_per_m2": -7.18, "asymmetry": 0.34, "isotope": "181Ta", "quadrupole_coupling_size_MHz": 550, "highest_NQR_line_MHz": 116}, "Mn": {"Vzz_1e21_V_per_m2": 0.97, "asymmetry": 0.03, "Vzz_axis": "at right angles to c", "isotope": "55Mn", "quadrupole_coupling_size_MHz": 7.73, "highest_NQR_line_MHz": 2.32}, "Si1": {"Vzz_1e21_V_per_m2": -0.77, "asymmetry": 0.79}, "Si2": {"Vzz_1e21_V_per_m2": 0.08, "asymmetry": 0.44}}}, "structure": {"cell": {"a": 6.442, "c": 3.516}, "sites": [["Ta", "3f", 0.4114, 0, 0], ["Mn", "3g", 0.7502, 0, 0.5], ["Si", "1a", 0, 0, 0], ["Si", "2d", "1/3", "2/3", 0.5]], "relaxed_in": "r²SCAN", "starting_structure": "a calculated one from the Materials Project"}, "ground_state": {"method": "r²SCAN", "program": "dft", "energy_above_hull_meV_per_atom": 24, "magnetic_order": "antiferromagnetic"}, "notes_on_the_results": {"notes": ["Among the atoms of Mn, Vzz lies along 3 different directions.", "By Löwdin's projections, Mn's d orbitals hold 5.84 electrons, and dxy + dx²−y² − (dxz + dyz)/2 − dz² is +0.11, with z along the axis of Vzz. These counts move charge from anions to cations, so they compare only between sites with like neighbours, and to about 0.03 electron. A positive imbalance makes Vzz more positive, but uneven p orbitals, which aren't counted, often outweigh it.", "At Ta, Si1 and Si2, a coarser mesh of k-points may change the gradient by up to a quarter, or by 0.04 × 10²¹ V/m² where it is small.", "The gradients are those of the magnetic state, whose order, uneven filling of the orbitals or slight distortion can give a site a gradient or an asymmetry that the structure's symmetry forbids. Where it makes a site's atoms differ, the largest is given. Vzz runs from −0.75 to +0.97 at Mn. An NQR line leaves out the hyperfine field of that order, which would split it.", "The remaining notes are on the crystal's structure and ground state.", "The crystal lies 24 meV per atom above another structure of this formula, one built by analogy with a form of TaFeSi, in space group Pnma.", "In its magnetic order, a distortion shifts atoms by up to 0.02 Å, which is averaged out in the structure that is given."]}, "run_times": {"this_property": ["r²SCAN single point with electric field gradients, 2 runs (18 atoms, spin-polarised): 64 s (360 k-points) and 84 s (728 k-points) on 16 vCPUs (AMD EPYC).", "r²SCAN single point (18 atoms, 448 k-points, spin-polarised): 87 s on 16 vCPUs (AMD EPYC).", "Together these used 63 vCPU-minutes."]}}